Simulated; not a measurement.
{"formula": "Ag2HgSiO4", "space_group": "Fmm2", "property": "surface energy and work function", "of": {"face": "(1 0 0)", "termination": "half a plane of Ag, with O at 0.29 Å beneath it as cut"}, "method": {"name": "r²SCAN on a slab", "program": "dft", "known_error": "In our r²SCAN tests, work functions were 0.2 eV too low on average and up to 0.7 (37 faces of 16 crystals), and five elements' mean surface energies within 21% of measurement; compounds' are untested."}, "notes": ["The surface stress is rough: in our test on one face of a metal, it went from 0.8 to 1.9 N/m with the mesh and the thickness.", "The cut leaves half of one plane on each side, and a face that ends in a whole plane can have very different values.", "The cut breaks 11.4 Ag–O (2.31 to 2.41 Å) and 5.7 Hg–O (2.38 Å) bonds per nm², for the two new faces together.", "The slab is bare and stoichiometric. A learned potential (PET-OMat) chose its cut and starting positions, from which r²SCAN relaxed it, with its middle held. A reconstruction may have been missed, and no other thickness was tried.", "The values leave out spin–orbit coupling.", "The remaining notes are on the crystal's structure and ground state.", "r²SCAN puts Cu's and Ag's filled d levels too high, so such a compound's gap is typically 0.8 to 1.5 eV too narrow, and can close."], "caution": "Some of these results are doubtful; see the notes after them.", "values": {"surface_energy_J_per_m2": 0.48, "work_function_eV": null, "tensile_surface_stress_averaged_over_directions_N_per_m": 0.4, "outer_atoms_move_out_from_slab_middle_A": {"Ag": -0.75}}, "structure": {"cell": {"a": 6.554, "b": 6.69, "c": 10.486}, "sites": [["Ag", "8b", 0.25, 0.25, 0], ["Hg", "4a", 0, 0, 0.2172], ["Si", "4a", 0, 0, 0.7628], ["O", "8c", 0, 0.1924, 0.6644], ["O", "8d", 0.2049, 0, 0.8502]], "relaxed_in": "r²SCAN", "starting_structure": "a calculated one from the Alexandria database", "slab": {"atoms": 32, "thickness_A": 13.1, "surface_cell": {"a": 6.22, "b": 6.22, "gamma": 114.9}}}, "ground_state": {"method": "r²SCAN", "program": "dft", "energy_above_hull_meV_per_atom": 81, "magnetic_order": "none"}, "notes_on_the_results": {"notes": ["The crystal has next to no gap, but the slab has one of 0.77 eV, and its Fermi level is taken at the middle of that. So its levels are unreliable, and aren't given as values.", "Relaxing moves O atoms by up to 1.3 Å, so the values are of a face that has rearranged, and may no longer end as it was cut.", "The remaining notes are on the crystal's structure and ground state.", "Spin–orbit coupling takes the ground state's density of states at the Fermi level from 0.00 to 0.03 per eV per atom."]}, "run_times": {"this_property": ["The learned potential PET-OMat, first guess at the structure, which DFT may not use (8 atoms): 12 s on 4 vCPUs (Intel Xeon).", "The learned potential PET-OMat, screening and relaxations of candidate slabs, 3 runs (at most 112 atoms): from 3.2 min (1 face) to 11 min (12 faces) on 16 vCPUs (AMD EPYC), summing to 19 min.", "r²SCAN relaxation in a fixed cell, 2 runs (32 atoms, 36 k-points, cell with vacuum): 3.1 min (7 steps) and 4.2 min (11 steps) on 4 vCPUs (Intel Xeon 6975P-C).", "r²SCAN relaxation in a fixed cell (48 atoms, 24 k-points, cell with vacuum, 9 steps): 1.9 min on 16 vCPUs (AMD EPYC).", "r²SCAN single point, 5 runs: from 55 s (8 atoms, 1,620 k-points) to 4.3 min (32 atoms, 81 k-points, cell with vacuum) on 4 vCPUs, summing to 13 min.", "r²SCAN single point (48 atoms, 54 k-points, cell with vacuum): 1.9 min on 16 vCPUs (Intel Xeon 6975P-C).", "r²SCAN single point with band energies, 3 runs (cell with vacuum): from 53 s (32 atoms, 81 k-points, bands at 20 k-points) to 4.3 min (48 atoms, 54 k-points, bands at 17 k-points) on 16 vCPUs, summing to 7.3 min.", "Together these used 9.4 vCPU-hours.", "These runs were for 3 cuts of its faces together."]}}